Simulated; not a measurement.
{"property": "binding energies and charge levels of a defect pair", "host": "wurtzite BeO", "formula": "BeO", "space_group": "P6_3mc", "defect": "F on a site of O next to an interstitial H", "symbol": "F_O–H_i", "method": "The defects' values and the gaps are calculated by DFT, and not measured. The main ones are the hybrid HSE06's, with PBE0's and r²SCAN's beside them where those were obtained. The program is the DFT code, a plane-wave PAW code, at 420 eV, with one mean-value k-point in each supercell. In every functional the cell is held at r²SCAN's lattice, and the host's sites and the distances between them are r²SCAN's. At each charge r²SCAN relaxed many starts in the small cell (sites, bonds made or broken, spins and random moves), and the best of those in the main cell. HSE06 then relaxed the best few at the charges that might be stable, with further starts where a carrier might settle on one atom. PBE0, whose gap is wider, relaxed HSE06's lowest states again. Charged cells have Kumagai and Oba's correction (Phys. Rev. B 89, 195205), by our own code, with the static permittivity. Band edges are the perfect crystal's in the same functional, a hybrid's from a coarse mesh plus r²SCAN's change to a fine one, and they aren't shifted to the measured gap. As a check of the size, r²SCAN's lowest structures were relaxed again in the large cell. There is no spin–orbit coupling, dispersion term or vibrational energy. Each run's spin is collinear and fixed. Open shells with no net spin were tried only on dangling bonds in a covalent crystal, or where some moments had turned over by themselves. Holes on separate anions were mostly tried only with parallel spins, so their net spin is undecided.", "known_error": "Against 60 measured levels of pairs, most of them in Si and none a deep one in an oxide, this method's HSE06 missed by 0.09 eV on average and by at most 0.42, so close levels or spins may be in the wrong order, and 14 of the 60 came out metastable or at or beyond a band's edge. Against 18 measured binding energies HSE06 missed by 0.21 eV on average and by at most 0.74, nearly always binding too strongly. Other functionals' values weren't checked against measurements. Levels in wide-gap oxides and nitrides are probably less sure, since they move with the share of exact exchange. The large cell moved about 95% of r²SCAN's levels and bindings by 0.09 eV or less, though it tends to move a layered host's further. Searching 61 defects again, with three times the random moves, found a lower state in HSE06 for 5 of them, by 0.2 to 0.5 eV, and at 7 of 183 stable charges.", "definitions": "The two parts are nearest neighbours of their kinds of site, and an interstitial lies beside its partner or on an atom beside it. A binding energy is the separate parts' energy less the pair's, so it's positive where they attract. At a fixed charge the parts share it in the cheapest way that their counted states allow, which may leave a hole (h⁺) or an electron (e⁻) to the crystal. At a given Fermi level each has its own stable charge, and electrons come and go at that level. A neutral defect is the lowest of its neutral state and its charged ones with their carriers given to the crystal, at the band's edge or self-trapped. Each charge has the lowest sites, shape and spin that were found for it, so a level may join states on unlike sites. Levels are thermodynamic. Stable charges, structures and unlabelled values are HSE06's. A level at or just beyond an edge is of a localised state, and may lie inside the real gap, above all where HSE06's is too narrow. Another functional's values are for the same charges, from its own valence band, and may lie outside its own gap. They're left out where no such state was obtained in it, or its lowest isn't counted. A state isn't counted if a carrier has over 30% of its weight spread on the far half of the atoms, so shallow, hydrogen-like levels are missing, and such a donor or acceptor shows as charged across the gap. Nor is one in which the host breaks down at an extreme charge, by joining its anions with more holes than the parts bring or by further atoms leaving their sites, though most that have a milder charge's shape do count, as do most pairs with v_O at +2. Such states weren't searched in full. A state's energy is its cell's less the perfect cell's, with its electrons exchanged at the valence band's top and no reservoir for its atoms. Its nearest atoms are in Å from its middle. An atom's moment is the spin in its share of the cell, which can be a neighbour's dangling bond's. A small v is a vacancy.", "notes_with_values_in_HSE06_unless_they_name_another_method": ["Some of these results are doubtful; see the notes after them."], "band_gap_eV": {"HSE06": 9.58, "PBE0": 10.33, "r2SCAN": 8.55}, "binding_energies": {"at_fixed_charge": [{"reaction": "F_O(+1) + H_i(+1) → F_O–H_i(+2)", "binding_eV": {"HSE06": -0.71, "PBE0": -0.72, "r2SCAN": -0.72, "r2SCAN_in_the_large_cell": -0.71}}, {"reaction": "F_O(+1) + H_i(-1) → F_O–H_i(0)", "binding_eV": {"HSE06": 1.6, "PBE0": 1.6, "r2SCAN": 1.61, "r2SCAN_in_the_large_cell": 1.6}}, {"reaction": "F_O(-1) + H_i(-1) → F_O–H_i(-2)", "binding_eV": {"HSE06": 0.15, "PBE0": 0.16, "r2SCAN": 0.18, "r2SCAN_in_the_large_cell": 0.16}}, {"reaction": "F_O(-3) + H_i(-1) → F_O–H_i(-4)", "binding_eV": {"HSE06": -0.14, "PBE0": -0.13, "r2SCAN": -0.15, "r2SCAN_in_the_large_cell": -0.12}}], "by_fermi_level_in_HSE06": [{"fermi_level": "the valence band's top", "reaction": "F_O(+1) + H_i(+1) → F_O–H_i(+2)", "binding_eV": {"HSE06": -0.71}}, {"fermi_level": "mid-gap", "reaction": "F_O(+1) + H_i(+1) + 2 e⁻ → F_O–H_i(0)", "binding_eV": {"HSE06": 0.17}}, {"fermi_level": "the conduction band's bottom", "reaction": "F_O(-3) + H_i(-1) → F_O–H_i(-4)", "binding_eV": {"HSE06": -0.14}}], "between_neutral_defects_in_HSE06": {"binding_eV": {"HSE06": 5.06}, "with_their_carriers_in_the_crystal": []}}, "stable_charges_in_HSE06": [2, 0, -2, -4], "charge_transition_levels": [{"transition": "(+2/0)", "above_valence_band_eV": {"HSE06": 4.35, "PBE0": 4.74, "r2SCAN": 3.5, "r2SCAN_in_the_large_cell": 3.5}, "below_conduction_band_in_HSE06_eV": 5.23}, {"transition": "(0/-2)", "above_valence_band_eV": {"HSE06": 8.53, "PBE0": 8.92, "r2SCAN": 7.79, "r2SCAN_in_the_large_cell": 7.79}, "below_conduction_band_in_HSE06_eV": 1.05}, {"transition": "(-2/-4)", "above_valence_band_eV": {"HSE06": 9.06, "PBE0": 9.45, "r2SCAN": 8.35, "r2SCAN_in_the_large_cell": 8.35}, "below_conduction_band_in_HSE06_eV": 0.52}], "levels_of_metastable_charges_between": [{"transition": "(+2/+1)", "above_valence_band_eV": {"HSE06": 5.38, "r2SCAN": 4.4}, "below_conduction_band_in_HSE06_eV": 4.2}, {"transition": "(+1/0)", "above_valence_band_eV": {"HSE06": 3.32, "r2SCAN": 2.6}, "below_conduction_band_in_HSE06_eV": 6.26}, {"transition": "(0/-1)", "above_valence_band_eV": {"HSE06": 9.05, "r2SCAN": 8.23}, "below_conduction_band_in_HSE06_eV": 0.53}, {"transition": "(-1/-2)", "above_valence_band_eV": {"HSE06": 8.01, "r2SCAN": 7.35}, "below_conduction_band_in_HSE06_eV": 1.57}, {"transition": "(-2/-3)", "above_valence_band_eV": {"HSE06": 9.52, "r2SCAN": 8.73}, "below_conduction_band_in_HSE06_eV": 0.05}, {"transition": "(-3/-4)", "above_valence_band_eV": {"HSE06": 8.59, "r2SCAN": 7.97}, "below_conduction_band_in_HSE06_eV": 0.99}], "parts_alone": {"F_O": {"stable_charges_in_HSE06": [1, -1, -3], "charge_transition_levels": [{"transition": "(+1/-1)", "above_valence_band_eV": {"HSE06": 7.81, "PBE0": 8.19, "r2SCAN": 7.08, "r2SCAN_in_the_large_cell": 7.07}, "below_conduction_band_in_HSE06_eV": 1.77}, {"transition": "(-1/-3)", "above_valence_band_eV": {"HSE06": 8.91, "PBE0": 9.3, "r2SCAN": 8.18, "r2SCAN_in_the_large_cell": 8.2}, "below_conduction_band_in_HSE06_eV": 0.67}], "levels_of_metastable_charges_between": [{"transition": "(+1/0)", "above_valence_band_eV": {"HSE06": 8.22, "PBE0": 8.62, "r2SCAN": 7.44, "r2SCAN_in_the_large_cell": 7.44}, "below_conduction_band_in_HSE06_eV": 1.35}, {"transition": "(0/-1)", "above_valence_band_eV": {"HSE06": 7.39, "PBE0": 7.77, "r2SCAN": 6.71, "r2SCAN_in_the_large_cell": 6.7}, "below_conduction_band_in_HSE06_eV": 2.19}, {"transition": "(-1/-2)", "above_valence_band_eV": {"HSE06": 9.42, "PBE0": 9.81, "r2SCAN": 8.6, "r2SCAN_in_the_large_cell": 8.58}, "below_conduction_band_in_HSE06_eV": 0.15}, {"transition": "(-2/-3)", "above_valence_band_eV": {"HSE06": 8.4, "PBE0": 8.79, "r2SCAN": 7.77, "r2SCAN_in_the_large_cell": 7.83}, "below_conduction_band_in_HSE06_eV": 1.18}]}, "H_i": {"stable_charges_in_HSE06": [1, -1], "charge_transition_levels": [{"transition": "(+1/-1)", "above_valence_band_eV": {"HSE06": 5.51, "PBE0": 5.89, "r2SCAN": 4.66, "r2SCAN_in_the_large_cell": 4.66}, "below_conduction_band_in_HSE06_eV": 4.07}], "levels_of_metastable_charges_between": [{"transition": "(+1/0)", "above_valence_band_eV": {"HSE06": 6.24, "r2SCAN": 5.29}, "below_conduction_band_in_HSE06_eV": 3.33}, {"transition": "(0/-1)", "above_valence_band_eV": {"HSE06": 4.77, "r2SCAN": 4.04}, "below_conduction_band_in_HSE06_eV": 4.81}]}}, "states": [{"method": "HSE06", "charge": 2, "stable_for_fermi_levels_eV": [0.0, 4.35], "net_spin_μB": 0, "structure": "One F lies on a 4-fold site of O, with 3 Be at 1.62 to 1.78 Å. One H lies between the sites, with 1 O at 0.96 Å. Those two atoms are 2.17 Å apart. Of the host's other atoms, these have drawn together: Be–Be from 2.68 to 2.14 Å, Be–Be from 2.68 to 2.14 Å, O–Be from 2.72 to 1.65 Å and Be–O from 2.72 to 1.91 Å. Of the host's other atoms, these have drawn apart: Be–O from 1.65 to 2.79 Å.", "energy_eV": {"HSE06": -261.046}, "of_which_Kumagai_Oba_correction_eV": 0.973, "nearest_atoms": ["F 0.00 0.85 -0.67", "H 0.00 -0.85 0.67", "O 0.00 -0.70 1.62", "Be 0.00 -0.69 -1.17", "Be -1.47 1.72 -0.16", "Be 1.47 1.72 -0.16", "Be -1.42 -1.50 2.05", "Be 1.42 -1.50 2.05", "O -1.34 -1.44 -0.81", "O 1.34 -1.44 -0.81", "Be 0.00 0.94 2.03", "Be 0.00 0.93 -3.08"], "next_state_found": {"method": "HSE06", "higher_by_eV": {"HSE06": 0.24}, "net_spin_μB": 0, "structure": "One H lies between the sites, with 1 O at 0.97 Å. One F lies on a 4-fold site of O, with 1 H at 1.62 Å and 3 Be at 1.74 to 1.81 Å. Those two atoms are 1.62 Å apart. Of the host's other atoms, these have drawn together: Be–Be from 2.68 to 2.15 Å, O–Be from 2.72 to 1.71 Å and Be–Be from 2.68 to 2.15 Å. Of the host's other atoms, these have drawn apart: Be–O from 1.65 to 2.44 Å."}}, {"method": "HSE06", "charge": 1, "stable_for_fermi_levels_eV": null, "net_spin_μB": 1, "structure": "One F lies on a 4-fold site of O, with 4 Be at 1.70 to 1.99 Å and 1 H at 1.97 Å. One H lies between the sites, with 3 Be at 1.69 to 1.80 Å, 5 O at 1.90 to 2.03 Å and 1 F at 1.97 Å. Those two atoms are 1.97 Å apart. Its largest moments, in μB, are 0.60 on H.", "energy_eV": {"HSE06": -255.669}, "of_which_Kumagai_Oba_correction_eV": 0.262}, {"method": "HSE06", "charge": 0, "stable_for_fermi_levels_eV": [4.35, 8.53], "net_spin_μB": 0, "structure": "One F lies 0.59 Å from a 4-fold site of O, with 2 Be at 1.55 Å and 1 H at 1.88 Å. One H lies between the sites, with 2 Be at 1.38 Å. Those two atoms are 1.88 Å apart.", "energy_eV": {"HSE06": -252.351}, "of_which_Kumagai_Oba_correction_eV": 0, "nearest_atoms": ["F 0.00 -0.76 -0.56", "H 0.00 0.76 0.56", "Be 1.37 0.67 0.47", "Be -1.38 0.67 0.47", "Be 0.00 -2.04 0.32", "Be 0.00 -0.38 -2.06", "Be 0.00 2.80 0.34", "O 1.42 0.51 2.09", "O -1.42 0.51 2.09", "O -1.42 2.14 -0.22", "O 1.41 2.14 -0.22", "Be 0.00 -0.25 2.51", "O 0.00 -1.94 -2.50"], "next_state_found": {"method": "HSE06", "higher_by_eV": {"HSE06": 0.22}, "net_spin_μB": 0, "structure": "One H lies between the sites, with 2 Be at 1.39 Å. One F lies 0.83 Å from a 4-fold site of O, with 2 Be at 1.52 Å and 1 H at 1.77 Å. Those two atoms are 1.77 Å apart."}}, {"method": "HSE06", "charge": -1, "stable_for_fermi_levels_eV": null, "net_spin_μB": 1, "structure": "One F lies 0.68 Å from a 4-fold site of O, with 3 Be at 1.54 to 1.75 Å. One H lies between the sites, with 2 Be at 1.40 Å. Those two atoms are 2.05 Å apart. Its largest moments, in μB, are 0.27 on Be and 0.25 on Be.", "energy_eV": {"HSE06": -243.301}, "of_which_Kumagai_Oba_correction_eV": 0.219}, {"method": "HSE06", "charge": -2, "stable_for_fermi_levels_eV": [8.53, 9.06], "net_spin_μB": 0, "structure": "One F lies 0.79 Å from a 4-fold site of O, with 3 Be at 1.46 to 1.75 Å. One H lies between the sites, with 3 Be at 1.40 to 1.49 Å. Those two atoms are 2.03 Å apart. Of the host's other atoms, these have drawn together: Be–Be from 2.69 to 2.21 Å, Be–Be from 2.68 to 2.07 Å, Be–Be from 2.68 to 2.08 Å and Be–Be from 2.68 to 2.09 Å. Of the host's other atoms, these have drawn apart: Be–O from 1.65 to 2.27 Å.", "energy_eV": {"HSE06": -235.293}, "of_which_Kumagai_Oba_correction_eV": 0.922, "nearest_atoms": ["F 0.00 -0.52 -0.87", "H 0.00 0.52 0.87", "Be 1.10 -0.26 0.46", "Be -1.11 -0.23 0.46", "Be 0.00 -0.86 -2.29", "Be 0.00 1.92 0.37", "Be 0.00 -1.03 2.04", "O 1.44 -0.16 2.13", "O -1.44 -0.16 2.13", "O 0.00 2.19 2.05", "O -1.43 1.47 -0.30", "O 1.43 1.48 -0.31", "O -1.43 -0.12 -2.57", "O 1.43 -0.12 -2.57"], "next_state_found": {"method": "HSE06", "higher_by_eV": {"HSE06": 0.02}, "net_spin_μB": 0, "structure": "One F lies 0.96 Å from a 4-fold site of O, with 2 Be at 1.48 to 1.57 Å. One H lies between the sites, with 2 Be at 1.32 to 1.58 Å. Those two atoms are 2.12 Å apart. Of the host's other atoms, these have drawn together: Be–Be from 2.69 to 2.23 Å, Be–Be from 2.69 to 2.22 Å, Be–Be from 2.68 to 2.06 Å and Be–Be from 2.68 to 2.07 Å. Of the host's other atoms, these have drawn apart: Be–O from 1.64 to 2.42 Å and Be–O from 1.65 to 2.41 Å."}}, {"method": "HSE06", "charge": -3, "stable_for_fermi_levels_eV": null, "net_spin_μB": 1, "structure": "One H lies between the sites, with 2 Be at 1.32 to 1.47 Å. One F lies between the sites, with 3 Be at 1.52 to 1.74 Å. A 4-fold site of O is empty, 1.70 Å from the H and 1.58 Å from the F. Those two atoms are 2.14 Å apart. Of the host's other atoms, these have drawn together: Be–Be from 2.68 to 2.08 Å, Be–Be from 2.69 to 2.01 Å, Be–Be from 2.69 to 2.26 Å and O–Be from 2.72 to 1.72 Å. Of the host's other atoms, these have drawn apart: Be–O from 1.65 to 2.72 Å and Be–O from 1.64 to 2.53 Å. Its largest moments, in μB, are 0.22 on Be, 0.20 on Be and 0.13 on Be.", "energy_eV": {"HSE06": -225.771}, "of_which_Kumagai_Oba_correction_eV": 1.975}, {"method": "HSE06", "charge": -4, "stable_for_fermi_levels_eV": [9.06, 9.58], "net_spin_μB": 0, "structure": "One H lies between the sites, with 3 Be at 1.42 to 1.59 Å. One F lies between the sites, with 4 Be at 1.53 to 1.85 Å. A 4-fold site of O is empty, 1.44 Å from the H and 1.54 Å from the F. Those two atoms are 2.11 Å apart. Of the host's other atoms, these have drawn together: Be–Be from 2.68 to 2.03 Å, Be–Be from 3.80 to 2.26 Å, Be–Be from 2.68 to 2.05 Å, Be–Be from 2.68 to 2.22 Å and Be–Be from 2.68 to 2.12 Å, and 4 more pairs. Of the host's other atoms, these have drawn apart: O–Be from 1.64 to 2.40 Å, O–Be from 1.65 to 2.78 Å, O–Be from 1.65 to 2.67 Å, Be–O from 1.65 to 2.46 Å and O–Be from 1.64 to 2.49 Å, and 2 more pairs.", "energy_eV": {"HSE06": -217.182}, "of_which_Kumagai_Oba_correction_eV": 3.457, "nearest_atoms": ["H -0.65 -0.80 0.35", "F 0.42 1.01 0.28", "Be 1.34 0.10 -0.54", "Be 0.27 -1.50 -0.47", "Be -1.15 0.55 0.08", "Be 0.62 -0.54 1.28", "Be 0.28 -0.28 -2.33", "Be 0.26 2.81 -0.12", "Be -2.37 -1.73 -0.09", "O -1.40 0.72 1.64", "O 0.26 -1.90 1.95", "O -1.14 -2.60 -0.72", "O 1.65 2.43 -0.83", "O -2.53 -0.19 -0.66", "O 1.64 0.52 2.08", "O -1.20 2.20 -0.69", "Be 2.29 -1.48 0.09"], "next_state_found": {"method": "HSE06", "higher_by_eV": {"HSE06": 0.19}, "net_spin_μB": 0, "structure": "One H lies between the sites, with 3 Be at 1.36 to 1.61 Å. One F lies between the sites, with 4 Be at 1.53 to 1.96 Å. A 4-fold site of O is empty, 1.55 Å from the H and 1.57 Å from the F. Those two atoms are 2.13 Å apart. Of the host's other atoms, these have drawn together: Be–Be from 2.69 to 2.15 Å, Be–Be from 2.69 to 2.05 Å, Be–Be from 2.68 to 2.16 Å, Be–Be from 2.68 to 2.11 Å and Be–Be from 2.69 to 1.91 Å, and 4 more pairs. Of the host's other atoms, these have drawn apart: O–Be from 1.65 to 2.51 Å, Be–O from 1.65 to 2.67 Å, Be–O from 1.64 to 2.49 Å, O–Be from 1.64 to 2.23 Å and Be–O from 1.65 to 2.45 Å, and 2 more pairs."}}, {"method": "HSE06", "charge": -5, "stable_for_fermi_levels_eV": null, "net_spin_μB": 1, "structure": "One F lies between the sites, with 4 Be at 1.52 to 1.92 Å. One H lies between the sites, with 2 Be at 1.39 to 1.40 Å. A 4-fold site of O is empty, 1.61 Å from the F and 3.02 Å from the H. Those two atoms are 2.12 Å apart. Of the host's other atoms, these have drawn together: Be–Be from 2.68 to 2.21 Å, Be–Be from 2.68 to 2.13 Å, Be–Be from 2.69 to 2.10 Å, O–Be from 2.72 to 1.62 Å and Be–O from 2.72 to 1.67 Å, and 6 more pairs. Of the host's other atoms, these have drawn apart: O–Be from 1.64 to 2.62 Å, O–Be from 1.64 to 2.15 Å, O–Be from 1.65 to 2.73 Å, O–Be from 1.64 to 2.17 Å and O–Be from 1.64 to 2.46 Å, and 5 more pairs. Its largest moments, in μB, are 0.23 on Be and 0.20 on Be.", "energy_eV": {"HSE06": -206.525}, "of_which_Kumagai_Oba_correction_eV": 5.093}, {"method": "HSE06", "charge": -6, "stable_for_fermi_levels_eV": null, "net_spin_μB": 0, "structure": "One F lies between the sites, with 4 Be at 1.60 to 1.94 Å. One H lies between the sites, with 2 Be at 1.43 to 1.48 Å. Those two atoms are 2.13 Å apart. Of the host's other atoms, these have drawn together: Be–Be from 2.68 to 2.05 Å, Be–Be from 2.69 to 2.02 Å, Be–Be from 2.69 to 2.18 Å, Be–Be from 2.68 to 2.22 Å and Be–Be from 2.69 to 2.11 Å, and 8 more pairs. Of the host's other atoms, these have drawn apart: O–Be from 1.64 to 2.29 Å, O–Be from 1.64 to 2.14 Å, Be–O from 1.64 to 2.67 Å, O–Be from 1.65 to 2.60 Å and O–Be from 1.64 to 2.19 Å, and 7 more pairs.", "energy_eV": {"HSE06": -197.292}, "of_which_Kumagai_Oba_correction_eV": 7.475}], "search": {"charges_tried": [-6, -5, -4, -3, -2, -1, 0, 1, 2], "r2SCAN_relaxations_in_the_small_cell": 570, "r2SCAN_relaxations_in_the_main_cell": 74, "HSE06_relaxations": 37}, "host_crystal": {"lattice": "relaxed in r²SCAN", "primitive_cell_Å": ["2.6903 0.0000 0.0000", "-1.3452 2.3299 0.0000", "0.0000 0.0000 4.3696"], "atoms_Å": ["Be 0.0000 1.5532 0.0005", "Be 1.3452 0.7766 2.1854", "O 0.0000 1.5532 1.6512", "O 1.3452 0.7766 3.8360"], "static_permittivity_in_r2SCAN_xx_yy_zz": [6.7, 6.7, 7.5], "supercells": {"small": {"atoms": 104, "nearest_image_Å": 9.7}, "main": {"atoms": 224, "nearest_image_Å": 12.5, "matrix": [[-3, -5, 1], [-5, -3, -1], [4, 1, -2]], "k_point": [0.105, -0.188, -0.333]}, "large": {"atoms": 456, "nearest_image_Å": 16}}}, "notes_on_the_results": {"notes_with_values_in_HSE06_unless_they_name_another_method": ["F_O–H_i(-4) has more electrons than such parts usually hold, near the conduction band, so some may be the host's own.", "F_O–H_i(-4) has a charge correction of 3.5 eV, so its energy is less sure.", "F_O–H_i(-4) fits a point charge poorly, so its correction may be off by 0.2 eV, by a rough estimate.", "F_O(-3) has more electrons than such parts usually hold, near the conduction band, so some may be the host's own.", "As the cell gives it, F_O would also take the charge -5 within 0.3 eV of the conduction band. That isn't counted, as those electrons may be the host's own, and so may those of any level as near to that band.", "As the cell gives it, H_i would also take the charge -3 within 0.3 eV of the conduction band. That isn't counted, as those electrons may be the host's own, and so may those of any level as near to that band."]}, "run_times": ["search of many r²SCAN relaxations, four at a time, in the small cell, 13 runs (104 to 105 atoms): 485 to 1,395 s each on 16 vCPUs (AMD EPYC).", "r²SCAN relaxation, in the main cell, 75 runs: 31 to 310 s each on 8 vCPUs (AMD EPYC, Intel Xeon).", "HSE06 band edges, in the primitive cell (4 atoms): 8 s on 32 vCPUs (AMD EPYC).", "r²SCAN band edges, in the primitive cell, 2 runs (4 atoms): 6 to 8 s each on 32 vCPUs (AMD EPYC).", "HSE06 relaxation, in the main cell, 38 runs: 5 to 19 s each on one H100.", "r²SCAN relaxation, in the large cell, 5 runs: 4 to 9 s each on one H100.", "PBE0 relaxation, in the main cell, 5 runs: 5 s each on one H100.", "PBE0 band edges, in the primitive cell (4 atoms): 6 s on 32 vCPUs (AMD EPYC)."]}